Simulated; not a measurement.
{"material": "amorphous Zn₀.₉Y₀.₁O₁.₀₅ on 4H-SiC", "family": "amorphous insulators on GaN and silicon carbide", "design": {"channel": "4H-SiC", "host": "Zn", "guest": "Y", "share": 0.1, "nitrogen": 0}, "what": "one cell of amorphous Zn₀.₉Y₀.₁O₁.₀₅", "formula": "Y6Zn58O67", "method": "Quenched from the melt with the learned potential PET-MAD, which also gave the vibrations, and relaxed with its cell in r²SCAN (our DFT code). The gap with vibrations is from one snapshot, so its difference from the gap at rest is noisy. A gap is at Γ. It passes over one filled level for every 20 anions, and up to as many empty ones that are spread over fewer than ten atoms. The optical permittivity is from r²SCAN in VASP.", "check_against_measurements": {"summary": "Barriers for holes were compared with 18 photoemission values from three groups, mostly of simple oxides on GaN. A change of insulator within one group's values was 0.63 eV off, against 1.03 eV for predicting no change, but among the metal oxides alone it was hardly better than predicting no change. Barriers for electrons failed the same check (1.6 eV off, no better than no change), and oxynitrides, the interface's own dipole and the other properties are unchecked.", "properties": {"barrier for holes": {"bar": "missed, with an error in a change of 0.63 eV, where 0.5 was allowed and predicting no change gives 1.03", "least_change_taken_as_resolved": "0.65 eV"}}, "failed": {"barrier for electrons": "an error in a change of 1.63 eV, against a bar of 0.50 and 1.60 for predicting no change"}}, "known_limit": "Against 12 measured cases on GaN and SiC, ten of this method's conduction edges were within about 0.8 eV, as often high as low. MgO's was about 3 eV too low, and that of an oxide of Al and Ti 1.5 eV too high. So a change in the barrier for electrons between insulators was no better than predicting none.", "caveats": ["By our own rule, a cell is partly crystallised if its cations' strongest Bragg peak is over half a perfect crystal's. Glassy ones have 0.15 to 0.4 of it, and some lie between.", "The hybrid's gaps of these glasses can miss those of real films by about 2 eV either way. Silica's is 9.9 eV against a measured 8.9 (Afanas'ev and Stesmans, 2000), and MgO's barriers on GaN are 2.3 eV for holes and 0.1 for electrons, against a measured 1.2 and 2.8 (Supardan and colleagues, 2019)."], "quench_ps": 15.9, "partly_crystallised": false, "density_g_cm3": 5.347, "optical_permittivity_zz": 4.154, "gap_ev": {"r2scan": 1.642, "hse06": 2.83, "dielectric_dependent_pbe0": 3.465, "dielectric_dependent_pbe0_with_vibrations": 3.211}, "cations": {"Y": {"anions_around": 6.667, "median_bond_angstrom": 2.312}, "Zn": {"anions_around": 3.948, "median_bond_angstrom": 1.978}}, "largest_force_left_ev_angstrom": 0.028, "structure_from_learned_potential": {"lattice_angstrom": [[11.869, 0.0, 0.0], [0.0, 11.869, 0.0], [0.0, 0.0, 11.869]], "sites_fractional": [["O", 0.0592, 0.7194, 0.8832], ["Zn", 0.1567, 0.8672, 0.909], ["Zn", 0.0313, 0.2851, 0.482], ["O", 0.5481, 0.4147, 0.6736], ["Zn", 0.8196, 0.9497, 0.8444], ["O", 0.2995, 0.7795, 0.9314], ["Zn", 0.2775, 0.6258, 0.5317], ["O", 0.1572, 0.5233, 0.0027], ["Zn", 0.2795, 0.9811, 0.7108], ["O", 0.7847, 0.125, 0.1674], ["O", 0.9234, 0.7303, 0.6367], ["Zn", 0.1913, 0.6811, 0.0033], ["O", 0.1453, 0.9311, 0.3359], ["O", 0.3205, 0.4707, 0.5585], ["Zn", 0.8956, 0.2386, 0.2255], ["Zn", 0.2605, 0.1559, 0.5625], ["O", 0.5879, 0.0598, 0.6793], ["O", 0.3938, 0.0317, 0.812], ["O", 0.259, 0.3764, 0.772], ["Zn", 0.2403, 0.4268, 0.3965], ["O", 0.6817, 0.6788, 0.6041], ["Zn", 0.3829, 0.8224, 0.5549], ["O", 0.0264, 0.0708, 0.187], ["Zn", 0.1205, 0.4458, 0.1504], ["O", 0.7031, 0.533, 0.196], ["O", 0.8586, 0.5547, 0.4013], ["Zn", 0.1422, 0.9453, 0.1675], ["Zn", 0.0647, 0.8221, 0.4291], ["Zn", 0.0418, 0.5504, 0.8851], ["O", 0.3036, 0.7315, 0.6622], ["O", 0.531, 0.7017, 0.04], ["Zn", 0.9501, 0.2148, 0.7507], ["Zn", 0.9282, 0.4517, 0.7042], ["Zn", 0.7218, 0.1486, 0.0229], ["Zn", 0.6126, 0.2486, 0.2624], ["Zn", 0.054, 0.6865, 0.186], ["O", 0.1448, 0.897, 0.7464], ["O", 0.7811, 0.5049, 0.7016], ["Zn", 0.6424, 0.7692, 0.4753], ["Zn", 0.2806, 0.4604, 0.9126], ["O", 0.9063, 0.4661, 0.899], ["Zn", 0.0459, 0.0649, 0.3697], ["Zn", 0.8119, 0.5747, 0.9857], ["Zn", 0.2854, 0.9779, 0.3867], ["O", 0.1776, 0.1246, 0.6987], ["Zn", 0.6708, 0.4049, 0.0921], ["O", 0.7614, 0.3083, 0.3068], ["O", 0.4457, 0.9736, 0.0368], ["O", 0.9398, 0.052, 0.7687], ["Y", 0.4805, 0.3476, 0.5023], ["O", 0.0412, 0.2217, 0.911], ["O", 0.3259, 0.9815, 0.5469], ["O", 0.4133, 0.1998, 0.5918], ["O", 0.3481, 0.8029, 0.2038], ["Zn", 0.939, 0.7773, 0.9885], ["O", 0.7171, 0.0369, 0.4513], ["Y", 0.0987, 0.7219, 0.6891], ["Zn", 0.4484, 0.2819, 0.9819], ["Zn", 0.4995, 0.5939, 0.3879], ["Zn", 0.0366, 0.578, 0.4038], ["Zn", 0.392, 0.4, 0.1846], ["Y", 0.6852, 0.3823, 0.8197], ["Y", 0.5296, 0.0585, 0.5011], ["O", 0.7583, 0.3035, 0.9937], ["O", 0.9071, 0.6562, 0.0988], ["Zn", 0.8601, 0.8861, 0.5731], ["Zn", 0.7736, 0.1798, 0.4125], ["O", 0.2324, 0.3296, 0.1801], ["Zn", 0.8849, 0.9962, 0.1348], ["O", 0.6853, 0.0392, 0.9083], ["O", 0.4461, 0.9825, 0.338], ["Zn", 0.0206, 0.0517, 0.9123], ["Zn", 0.533, 0.9758, 0.8922], ["O", 0.7972, 0.8039, 0.4377], ["O", 0.5388, 0.3023, 0.1345], ["O", 0.7674, 0.8825, 0.7086], ["Zn", 0.405, 0.8088, 0.0525], ["Zn", 0.2697, 0.2185, 0.3033], ["Y", 0.1429, 0.1937, 0.0871], ["Zn", 0.6987, 0.1304, 0.7664], ["O", 0.2686, 0.0898, 0.2011], ["O", 0.128, 0.6854, 0.5043], ["O", 0.2934, 0.2152, 0.9621], ["Zn", 0.7891, 0.7039, 0.7343], ["Zn", 0.6363, 0.7439, 0.9256], ["O", 0.9867, 0.7223, 0.3258], ["O", 0.3675, 0.3432, 0.3535], ["Zn", 0.4667, 0.8191, 0.3158], ["O", 0.5353, 0.8211, 0.822], ["Zn", 0.839, 0.6518, 0.5245], ["O", 0.6004, 0.7237, 0.3167], ["O", 0.5364, 0.8696, 0.5408], ["Zn", 0.6499, 0.5223, 0.603], ["Zn", 0.3201, 0.0535, 0.9569], ["O", 0.9384, 0.1898, 0.3901], ["O", 0.1632, 0.0117, 0.9894], ["Zn", 0.4978, 0.553, 0.9608], ["O", 0.171, 0.1784, 0.4307], ["Zn", 0.6078, 0.8897, 0.6876], ["O", 0.6014, 0.4852, 0.4451], ["O", 0.5454, 0.251, 0.8569], ["Zn", 0.9229, 0.3279, 0.9849], ["O", 0.1141, 0.8017, 0.0914], ["O", 0.5745, 0.2172, 0.4133], ["Zn", 0.7655, 0.9425, 0.3396], ["Zn", 0.3912, 0.7315, 0.8007], ["Zn", 0.3969, 0.4606, 0.7136], ["O", 0.0009, 0.3264, 0.1317], ["O", 0.0724, 0.5387, 0.7216], ["O", 0.0162, 0.3204, 0.6462], ["O", 0.9145, 0.94, 0.9782], ["O", 0.4293, 0.5538, 0.2407], ["O", 0.0993, 0.4352, 0.4639], ["O", 0.7929, 0.2526, 0.7505], ["Zn", 0.4094, 0.0144, 0.1847], ["Zn", 0.5672, 0.6218, 0.1772], ["O", 0.1593, 0.5685, 0.2581], ["Zn", 0.2981, 0.6577, 0.2582], ["Zn", 0.7367, 0.461, 0.3481], ["O", 0.3978, 0.571, 0.8325], ["Y", 0.8118, 0.6986, 0.2637], ["O", 0.8066, 0.8745, 0.2078], ["O", 0.3798, 0.7042, 0.4233], ["O", 0.6565, 0.512, 0.9564], ["Zn", 0.1981, 0.2324, 0.8224], ["Zn", 0.0549, 0.0109, 0.6595], ["O", 0.7898, 0.7212, 0.8975], ["Zn", 0.4661, 0.1675, 0.7435], ["O", 0.4004, 0.4356, 0.0199], ["Zn", 0.1592, 0.4233, 0.6417], ["O", 0.0004, 0.9522, 0.5176]]}, "structure_after_r2scan": {"lattice_angstrom": [[11.709, -0.271, -0.041], [-0.271, 12.085, -0.162], [-0.041, -0.162, 11.854]], "sites_fractional": [["O", 0.0541, 0.7137, 0.8817], ["Zn", 0.1573, 0.8667, 0.9132], ["Zn", 0.0321, 0.287, 0.4727], ["O", 0.5505, 0.4144, 0.678], ["Zn", 0.817, 0.9593, 0.8437], ["O", 0.2968, 0.7783, 0.9328], ["Zn", 0.2723, 0.6194, 0.5336], ["O", 0.1517, 0.5232, 0.9989], ["Zn", 0.2804, 0.9786, 0.7102], ["O", 0.7831, 0.1209, 0.1691], ["O", 0.925, 0.7388, 0.6378], ["Zn", 0.1831, 0.6807, 0.0013], ["O", 0.1422, 0.9348, 0.3321], ["O", 0.3133, 0.4678, 0.5658], ["Zn", 0.894, 0.2402, 0.2251], ["Zn", 0.2591, 0.1511, 0.5595], ["O", 0.5894, 0.0604, 0.6808], ["O", 0.3951, 0.0301, 0.8165], ["O", 0.2637, 0.3727, 0.779], ["Zn", 0.2424, 0.4123, 0.4067], ["O", 0.6838, 0.6758, 0.6057], ["Zn", 0.3793, 0.8181, 0.5532], ["O", 0.0281, 0.0731, 0.1862], ["Zn", 0.1209, 0.4457, 0.1515], ["O", 0.6981, 0.5351, 0.1992], ["O", 0.8584, 0.5599, 0.3998], ["Zn", 0.1386, 0.9524, 0.1643], ["Zn", 0.0659, 0.8245, 0.4308], ["Zn", 0.0336, 0.5472, 0.8782], ["O", 0.3022, 0.73, 0.6637], ["O", 0.532, 0.703, 0.0422], ["Zn", 0.9569, 0.2157, 0.7501], ["Zn", 0.9319, 0.4447, 0.678], ["Zn", 0.7204, 0.1526, 0.028], ["Zn", 0.6037, 0.2539, 0.2656], ["Zn", 0.0519, 0.6967, 0.1822], ["O", 0.1421, 0.8955, 0.7503], ["O", 0.7881, 0.4955, 0.6893], ["Zn", 0.6417, 0.7672, 0.4825], ["Zn", 0.2789, 0.4648, 0.9173], ["O", 0.8956, 0.4637, 0.9024], ["Zn", 0.044, 0.066, 0.3683], ["Zn", 0.8101, 0.5783, 0.986], ["Zn", 0.2875, 0.9664, 0.3857], ["O", 0.1845, 0.1207, 0.6999], ["Zn", 0.6709, 0.4066, 0.0938], ["O", 0.7603, 0.3114, 0.3034], ["O", 0.4452, 0.9716, 0.0407], ["O", 0.9411, 0.0552, 0.7661], ["Y", 0.4854, 0.3412, 0.5074], ["O", 0.0449, 0.2224, 0.9112], ["O", 0.3244, 0.9738, 0.5467], ["O", 0.4162, 0.1933, 0.5915], ["O", 0.3489, 0.7954, 0.2066], ["Zn", 0.9368, 0.7817, 0.9858], ["O", 0.7151, 0.0365, 0.448], ["Y", 0.0997, 0.7198, 0.6903], ["Zn", 0.4541, 0.2853, 0.9771], ["Zn", 0.4984, 0.5893, 0.3886], ["Zn", 0.0376, 0.58, 0.3935], ["Zn", 0.3917, 0.399, 0.1816], ["Y", 0.6986, 0.3865, 0.8199], ["Y", 0.5328, 0.0547, 0.5025], ["O", 0.7567, 0.3042, 0.9997], ["O", 0.9007, 0.6651, 0.098], ["Zn", 0.8624, 0.89, 0.5745], ["Zn", 0.7668, 0.1803, 0.4046], ["O", 0.2318, 0.3321, 0.1844], ["Zn", 0.8808, 0.9963, 0.1336], ["O", 0.686, 0.0424, 0.9105], ["O", 0.4481, 0.9768, 0.339], ["Zn", 0.0237, 0.0518, 0.9083], ["Zn", 0.5312, 0.9755, 0.8969], ["O", 0.7971, 0.8063, 0.4401], ["O", 0.5342, 0.3043, 0.1373], ["O", 0.7663, 0.8851, 0.708], ["Zn", 0.405, 0.807, 0.0556], ["Zn", 0.2735, 0.2171, 0.3019], ["Y", 0.1431, 0.1953, 0.0863], ["Zn", 0.6945, 0.1401, 0.7772], ["O", 0.2749, 0.0939, 0.1968], ["O", 0.1272, 0.6875, 0.5028], ["O", 0.2985, 0.2123, 0.9643], ["Zn", 0.7892, 0.7185, 0.7345], ["Zn", 0.6357, 0.7498, 0.9273], ["O", 0.9864, 0.7265, 0.3244], ["O", 0.3723, 0.3408, 0.3598], ["Zn", 0.4705, 0.8159, 0.3167], ["O", 0.536, 0.8236, 0.825], ["Zn", 0.8418, 0.656, 0.5235], ["O", 0.5992, 0.7211, 0.3201], ["O", 0.5363, 0.8683, 0.5414], ["Zn", 0.6521, 0.5211, 0.6028], ["Zn", 0.3233, 0.0547, 0.9633], ["O", 0.9343, 0.1869, 0.3853], ["O", 0.1619, 0.0143, 0.9889], ["Zn", 0.501, 0.5543, 0.9586], ["O", 0.171, 0.1839, 0.4306], ["Zn", 0.6044, 0.8964, 0.691], ["O", 0.5978, 0.4839, 0.4449], ["O", 0.5544, 0.2493, 0.8541], ["Zn", 0.9242, 0.3307, 0.9847], ["O", 0.1116, 0.8092, 0.0849], ["O", 0.5803, 0.2149, 0.4172], ["Zn", 0.7665, 0.9397, 0.3417], ["Zn", 0.3891, 0.7307, 0.8031], ["Zn", 0.4014, 0.4597, 0.7186], ["O", 0.0018, 0.3232, 0.1306], ["O", 0.074, 0.5363, 0.7166], ["O", 0.0235, 0.3176, 0.6388], ["O", 0.9132, 0.9409, 0.9756], ["O", 0.4244, 0.5511, 0.2409], ["O", 0.0935, 0.4361, 0.442], ["O", 0.8008, 0.255, 0.7541], ["Zn", 0.4131, 0.016, 0.1888], ["Zn", 0.5637, 0.6209, 0.1765], ["O", 0.1471, 0.5791, 0.2447], ["Zn", 0.2964, 0.6524, 0.261], ["Zn", 0.7354, 0.4614, 0.3469], ["O", 0.397, 0.574, 0.8342], ["Y", 0.8095, 0.7011, 0.2646], ["O", 0.8055, 0.8733, 0.208], ["O", 0.3783, 0.6952, 0.4253], ["O", 0.656, 0.5082, 0.9584], ["Zn", 0.2053, 0.2278, 0.8256], ["Zn", 0.0574, 0.007, 0.6621], ["O", 0.7868, 0.7196, 0.8961], ["Zn", 0.4657, 0.1625, 0.7435], ["O", 0.4042, 0.4343, 0.0165], ["Zn", 0.1664, 0.4193, 0.6535], ["O", 0.0041, 0.9559, 0.5152]]}, "run_times": ["r²SCAN and HSE06 on the channel's crystal in our DFT code (8 atoms): 8 s on 16 vCPUs (Intel Xeon).", "melt, quench and vibrations of the glass with PET-MAD, 6 runs (131 atoms): 2,338 to 2,551 s each on 4 vCPUs (AMD EPYC).", "r²SCAN relaxation of the glass in our DFT code, 6 runs (131 atoms): 335 to 768 s each on 16 vCPUs (Intel Xeon).", "levels of the glass in our DFT code, once with HSE06 and twice with dielectric-dependent PBE0, 6 runs (131 atoms): 613 to 1,417 s each on 16 vCPUs (AMD EPYC, Intel Xeon).", "melt and quench of the insulator on the channel with PET-MAD, 10 runs (305 atoms): 718 to 2,008 s each on 16 vCPUs (AMD EPYC, Intel Xeon).", "r²SCAN relaxation of the stack in our DFT code, 10 runs (401 atoms): 384 to 842 s each on 16 vCPUs (Intel Xeon)."]}